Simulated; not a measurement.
{"formula": "LiY2AgSe4", "space_group": "P2/m", "property": "relaxed structure and formation energy", "method": {"name": "r²SCAN", "program": "dft", "known_error": "On compounds other than oxides and halides in our tests, it missed measured formation enthalpies by 0.06 eV per atom and volumes by 1.6% on average. Its competing phases and elements may have used any of our builds. Put on one zero, their energies agreed within 0.13 meV per atom in nine of ten, but about one magnetic run in fifty ended in another state."}, "notes": ["A learned potential took the relaxation's first steps, and DFT finished it. No distortion of lower symmetry was looked for, except any that an order of spins or orbitals brings, so the crystal may be unstable against one.", "The hull is built from a list of measured and predicted phases of these elements, in the same method. Most of those were relaxed by a learned potential and then loosely by DFT, which in a few left the potential's cell as it was.", "In our tests the cohesive energies of 22 transition metals missed by 0.4 eV per atom on average, and a compound carries its elements' errors in proportion.", "A label such as Y1 counts that element's sites, in the structure's order.", "The formation energy is relative to bcc Li, fcc Ag, hcp Y (ferromagnetic in r²SCAN, unlike the real metal; the moments lower that metal by about 40 meV per Y atom) and trigonal Se.", "Our list of phases has no other structure of this formula, so none was compared.", "r²SCAN puts Cu's and Ag's filled d levels too high, so such a compound's gap is typically 0.6 to 1.1 eV too narrow, and can close."], "structure": {"cell": {"a": 6.941, "b": 4.108, "c": 7.112, "beta": 110.13}, "sites": [["Li", "1a", 0, 0, 0], ["Ag", "1f", 0, 0.5, 0.5], ["Y", "1e", 0.5, 0.5, 0], ["Y", "1g", 0.5, 0, 0.5], ["Se", "2m", 0.2527, 0, 0.7531], ["Se", "2n", 0.2528, 0.5, 0.2477]], "relaxed_in": "r²SCAN", "before_relaxation": {"source": "a calculated one from the Alexandria database", "space_group": "P2/m", "cell": {"a": 6.955, "b": 4.125, "c": 7.136, "beta": 110.12}, "sites": [["Li", "1a", 0, 0, 0], ["Ag", "1f", 0, 0.5, 0.5], ["Y", "1e", 0.5, 0.5, 0], ["Y", "1g", 0.5, 0, 0.5], ["Se", "2m", 0.2516, 0, 0.7535], ["Se", "2n", 0.2515, 0.5, 0.2469]]}}, "values": {"formation_energy_eV_per_atom": -1.676, "energy_above_hull_meV_per_atom": 22, "cohesive_energy_eV_per_atom": 4.53, "band_gap_eV": 1.82, "gap_is_direct": false, "least_direct_gap_eV": 2.15, "density_g_per_cm3": 5.31, "volume_Å3_per_atom": 23.8, "magnetic_order": "none", "dimensions_of_bonding": 3, "is_polar": false, "nearest_neighbours_Å": {"Y–Se": 2.85, "Li–Se": 2.88, "Ag–Se": 2.89}, "neighbours": {"Li": "6 Se at 2.88 Å [LiSe₆ octahedron]", "Ag": "6 Se (4 at 2.89 and 2 at 2.91 Å) [AgSe₆ octahedron]", "Y1": "6 Se (2 at 2.85 and 4 at 2.86 Å) [YSe₆ octahedron]", "Y2": "6 Se (4 at 2.87 and 2 at 2.88 Å) [YSe₆ octahedron]", "Se1": "3 Y (2 at 2.86 and 1 at 2.88 Å), 1 Li at 2.88 Å and 2 Ag at 2.89 Å", "Se2": "3 Y (1 at 2.85 and 2 at 2.87 Å), 2 Li at 2.88 Å and 1 Ag at 2.91 Å"}, "lowest_mixture_of_other_formulas": [{"formula": "YAgSe2", "space_group": "P-42_1m", "share_of_atoms": 0.5, "formation_energy_eV_per_atom": -1.434, "structure_is_by_analogy": true}, {"formula": "LiYSe2", "space_group": "R-3m", "share_of_atoms": 0.5, "formation_energy_eV_per_atom": -1.961, "structure_is_from": "the Materials Project"}], "energy_above_that_mixture_meV_per_atom": 22}, "notes_on_the_results": {"notes": ["Through its 6 Se, Li shares edges with 2 Li, 4 Ag and 6 Y, and corners with 6 Y. Through its 6 Se, Ag shares edges with 4 Li, 2 Ag and 6 Y, and corners with 6 Y. Through its 6 Se, Y1 shares edges with 4 Li, 2 Ag and 6 Y, and corners with 6 Ag. Through its 6 Se, Y2 shares edges with 2 Li, 4 Ag and 6 Y, and corners with 6 Li.", "No moments survive from a start with parallel spins.", "The band gap is indirect, from the zone-boundary point k = (0, 0, 0.5) to Γ. The least direct gap lies at a point near k = (0.07, 0, −0.23). Here k is in the reciprocal axes of the conventional cell."]}, "run_times": {"relaxation_and_ground_state": ["The learned potential PET-MAD, first guess at the structure, which DFT may not use (8 atoms): 8 s on 4 vCPUs (AMD EPYC).", "r²SCAN single point, 2 runs (8 atoms): 14 s (54 k-points, spin-polarised) and 17 s (224 k-points) on 4 vCPUs (Intel Xeon).", "r²SCAN relaxation (8 atoms, 54 k-points, 4 steps): 12 s on 4 vCPUs (Intel Xeon).", "r²SCAN single point with band energies, 4 runs (8 atoms, 54 k-points): from 13 s (bands at 11 k-points) to 32 s (bands at 114 k-points) on 4 vCPUs (Intel Xeon), summing to 78 s.", "Together these used 8.6 vCPU-minutes."]}}